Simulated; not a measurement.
{"formula": "TlYO3", "space_group": "R-3", "property": "refractive index and optical absorption", "method": {"name": "r²SCAN by independent particles, moved to HSE06's gap, without excitons, local fields, phonons or spin–orbit coupling", "program": "dft", "known_error": "In our tests on 54 crystals with direct gaps over 1.2 eV, it missed the refractive index measured below the gap by 3% on average, while Abbe numbers were about a quarter too high, and absorption near the edge was often only half the measured."}, "notes": ["If p, d or f levels of Tl form a band edge, spin–orbit coupling mixes them, which can brighten a weak or forbidden transition, though not one that parity forbids.", "The onsets share the error of HSE06's gap. In our tests on 150 semiconductors to which it gave 1 to 4 eV, HSE06 missed the measured gap by 0.3 eV on average, and was up to about 1 eV too narrow in ionic ones.", "Coordinates of k are in the reciprocal axes of the conventional cell.", "The remaining notes are on the crystal's structure and ground state.", "The gap in r²SCAN is typically 20 to 30% too narrow, by our tests."], "values": {"refractive_index_at_long_wavelengths": 2.13, "electronic_permittivity": 4.55, "refractive_index_at_589_nm": 2.22, "refractive_index_at_589_nm_by_polarisation": {"across c": 2.25, "along c": 2.16}, "birefringence_at_long_wavelengths": 0.081, "birefringence_at_589_nm": 0.084, "abbe_number": 16, "onset_of_direct_absorption_at_1_per_μm_eV": 3.21, "onset_above_band_gap_eV": 0.28, "onset_of_direct_absorption_at_10_per_μm_eV": 3.79, "direct_absorption_at_589_nm_per_μm": 0, "efficiency_of_an_ideal_solar_cell_0.5_μm_thick_by_direct_absorption_percent": 2.4}, "structure": {"cell": {"a": 5.795, "c": 14.94}, "sites": [["Tl", "6c", 0, 0, 0.1385], ["Y", "6c", 0, 0, 0.3579], ["O", "18f", 0.0002, 0.2942, 0.2511]], "relaxed_in": "r²SCAN", "starting_structure": "a calculated one from the Open Quantum Materials Database"}, "ground_state": {"method": "r²SCAN", "program": "dft", "energy_above_hull_meV_per_atom": 52, "magnetic_order": "none"}, "notes_on_the_results": {"notes": ["Every transition is moved up by 0.91 eV, which makes the least direct gap 3.19 eV, as in HSE06. The band gap in HSE06 is 2.92 eV, and without phonons nothing is absorbed between the two.", "The transition across r²SCAN's least direct gap, at a point near k = (0.03, 0.02, 0.1), is weak: its Kane energy 2|p|²/m is 0.41 eV, as a mean over polarisations (0.58 across c and 0.07 along c). The first transition at that point whose mean Kane energy is 1 eV or more lies 0.16 eV higher.", "The polarisations' onsets lie close together: their spread, from where one reaches 1 per μm to where all do, is 0.06 eV.", "Up to 10 eV, the mean ε₂, smoothed by 0.1 eV, has peaks of 4.2 at 5.3 eV, 3.5 at 7.0 eV and 5.4 at 7.9 eV.", "Sunlight (AM1.5G) offers 2.3 mA/cm² above the band gap of 2.92 eV, of which a film 500 nm thick on a mirror, with no reflection at its front, absorbs 1.0 by direct transitions. With only the radiative loss of a perfect absorber with that gap, a film's efficiency would be 2.4%."]}, "run_times": {"this_property": ["HSE06 single point with band energies (10 atoms, 4×4×4 k-mesh, bands at 2 k-points): 14 s on 16 vCPUs (Intel Xeon).", "r²SCAN single point with independent-particle optics (10 atoms, 5×5×5 k-mesh, 84 bands, k·p interpolation between the k-points): 21 s on 4 vCPUs (Intel Xeon).", "r²SCAN single point with independent-particle optics (10 atoms, 5×5×5 k-mesh, 1 k-point for the optics, 25 empty bands): 6 s on 4 vCPUs (Intel Xeon).", "Together these used 5.5 vCPU-minutes."]}}